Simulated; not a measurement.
{"formula": "Ba3Au4Ga4", "space_group": "Immm", "property": "surface energy and work function", "of": {"face": "(1 1 4)", "termination": "Au, with Au at 0.23 Å and BaGa at 0.58 Å beneath it as cut"}, "method": {"name": "r²SCAN on a slab", "program": "dft", "known_error": "In our r²SCAN tests, work functions were 0.2 eV too low on average and up to 0.7 (37 faces of 16 crystals), and five elements' mean surface energies within 21% of measurement; compounds' are untested."}, "notes": ["The surface stress is rough: in our test on one face of a metal, it went from 0.8 to 1.9 N/m with the mesh and the thickness.", "The cut breaks 10.3 Ba–Au (3.44 to 3.57 Å), 10.3 Ba–Ga (3.52 to 3.55 Å), 6.2 Au–Ga (2.63 to 2.68 Å) and 2.1 Ga–Ga (3.26 Å) bonds per nm², for the two new faces together.", "The slab is bare and stoichiometric. A learned potential (PET-OMat) chose its cut and starting positions, from which r²SCAN relaxed it. A reconstruction may have been missed, and no other thickness was tried.", "The values leave out spin–orbit coupling."], "values": {"surface_energy_J_per_m2": 0.6, "work_function_eV": 2.92, "tensile_surface_stress_averaged_over_directions_N_per_m": 0.3, "outer_atoms_move_out_from_slab_middle_A": {"Au": -0.44}}, "structure": {"cell": {"a": 4.597, "b": 4.628, "c": 26.705}, "sites": [["Ba", "2a", 0, 0, 0], ["Ba", "4j", 0.5, 0, 0.3496], ["Au", "4i", 0, 0, 0.4455], ["Au", "4j", 0.5, 0, 0.1991], ["Ga", "4i", 0, 0, 0.2499], ["Ga", "4j", 0.5, 0, 0.1012]], "relaxed_in": "r²SCAN", "starting_structure": "a calculated one from the Alexandria database", "slab": {"atoms": 44, "thickness_A": 11.7, "surface_cell": {"a": 6.52, "b": 15.2, "gamma": 77.8}}}, "ground_state": {"method": "r²SCAN", "program": "dft", "energy_above_hull_meV_per_atom": 39, "magnetic_order": "none"}, "run_times": {"this_property": ["The learned potential PET-OMat, first guess at the structure, which DFT may not use (11 atoms): 9 s on 4 vCPUs (Intel Xeon).", "The learned potential PET-OMat, screening and relaxations of candidate slabs, 3 runs (at most 112 atoms): from 48 s (1 face) to 5.3 min (15 faces) on 16 vCPUs, summing to 7.5 min.", "r²SCAN relaxation in a fixed cell (44 atoms, 18 k-points, cell with vacuum, 5 steps): 7 s on one H100 GPU.", "r²SCAN relaxation in a fixed cell, 2 runs (55 atoms, 16 k-points, cell with vacuum, 4 steps): 63 s to 1.9 min each on 16 vCPUs.", "r²SCAN single point, 5 runs: from 53 s (55 atoms, 36 k-points, cell with vacuum) to 2.3 min (44 atoms, 36 k-points, cell with vacuum) on 16 vCPUs, summing to 7.7 min.", "r²SCAN single point (11 atoms, 828 k-points): 2.8 min on 4 vCPUs (AMD EPYC 9R45).", "Together these used 5.0 vCPU-hours and 7 s of an H100.", "These runs were for 3 cuts of its faces together."]}}